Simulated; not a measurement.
{"film": "amorphous In–Ga oxide (In:Ga = 1:5)", "defect": "a doubly ionised oxygen vacancy", "series": "Oxygen vacancies in whole cells of amorphous In–Ga–Zn oxides, from film to film", "method": "Plane-wave PAW DFT in our DFT code, at the one k-point (¼, ¼, ¼) and at the film's own fixed lattice. r²SCAN found the structures, with the middle of a smooth cutoff at 330 eV in the searches and then at 540 eV. HSE06, DD-PBE0 and HISS are single points at those structures, at 510 eV. DD-PBE0 has 1/ε∞ = 0.298 of exact exchange, by the film's calculated ε∞, and HISS is a double range-separated hybrid. An even number of electrons was relaxed without spin, and then tested for a lower magnetic state in r²SCAN, but not in the hybrids. \"HSE06, relaxed\" has each structure converged again in HSE06. The search alone was at the k-point (½, ½, ½). A site is named by the metals about its O in the perfect film. A vacancy's site is the O's place that is left over when all O are matched to those by the least movement. The vacancy was relaxed at every O, and again with each near O halfway into it. Further starts came from a learned potential, which relaxed nine hard shakes at every O, and annealed the 16 lowest sites for 16 ps at up to 900 K. The neutral vacancy was relaxed at every O and about the lowest ionised forms, with metals drawn together, but had no anneal of its own, which may raise the level. A neutral form counts only if it keeps its electrons, though one that gives them to the conduction band may lie lower. A minimum or a hop wasn't kept if its atoms that move over 0.5 Å (16 or more, for a neutral form) form a chain across the cell, and so join their own images. A glass can relax for good when it's disturbed. So at low or limiting minima the defect was undone and the film relaxed, and any gain of over 0.05 eV was added back there, and at each minimum that is nearer to that film than to the first. That test can miss a gain, so a low site may still owe some of its depth to one. It can also find a gain that a form hadn't taken, which puts that form too high. A vacancy's O was put back in its own place and in other holes, 24 of them for the lowest sites. A minimum's chain across the cell was counted from the first film. But once the search had ended, up to two refused minima of charge +2 were tested further, if they lay over 0.05 eV under the lowest and had no chain as counted from a film that had relaxed for good. Each was kept if it stayed that low after more tests for a gain, and also after allowing for its change against plain vacancies in a cell four times as large. A gain that those tests found was also added back at any kept minimum that is nearer to its film than to every earlier one. The table's energies are r²SCAN single points at 540 eV on the search's structures. An O's lowest minimum may also be one that the search for hops came upon, and the low sites were searched hardest. The cell's lowest were relaxed again at 540 eV. A linear fit of ours, of the hybrids' energies to interatomic distances, then picked any further minima of charge +2 that a hybrid might put under the lowest, and up to three of those were converged too. One was passed over if it lay in another relaxed film, or if its own or a neighbour's undoing showed a gain in r²SCAN, or by that fit one of over half its depth in a hybrid. No value is the fit's. A formation energy has the Fermi level at the same method's conduction edge, with the atoms at rest, counts O from ½O₂ and H from ½H₂, and has Kumagai and Oba's correction for a charge's images, as the mean over the cell's converged structures at that charge. The level is the Fermi level at which the lowest forms that were found at the two charges tie, wherever they lie in the cell. It's counted from that edge, so one in the gap is negative. Lengths, charges and harmonic wavenumbers are r²SCAN's. In, Ga and Zn count as bonded to O within 2.65, 2.35 and 2.5 Å, and to H within 2.45, 2.2 and 2.25. A bond to O is broken or made if it passes that by 0.15 Å on both sides.", "film's_making": "The film is modelled by 8 cubic, periodic and stoichiometric cells of 180 atoms, with no surface and no hydrogen of their own. A learned potential cooled each from a melt, at 10 K/ps from 1,900 to 700 K, at no pressure. r²SCAN relaxed the cells to zero pressure, though a cube keeps a shear stress of about 1 GPa, and aged them: it put a vacancy (neutral, and +2) or a proton at each O, or a hydride beside each metal atom, relaxed, undid that and relaxed again, and kept any form that was over 0.04 eV lower with no O–O or metal–metal bond. A wider search can still find lower ones. A sputtered or ALD film isn't made so, and its structure may differ.", "known_errors": "In six cells of different compositions, r²SCAN's search for the ionised vacancy went on with more starts at every O, about 65% more hops and a longer anneal at 1,000 K, which lowered the lowest site in two, by 0.05 and 0.15 eV (2 and 10% of the long-range barrier). None of those cells was of lowered density. A minimum that is nearer to several relaxed films than to the first takes the greatest of their gains, which may be too much. At the search's own sites every method takes r²SCAN's gain, which the lowest has in about a third of the cells. Some of a site's depth in a hybrid may be a gain of the film's that r²SCAN lacks. The remaining tests were of defects at single sites in such films. Forms in five compositions were relaxed again in cells eight times as large, in r²SCAN at the lower cutoff and with no new search. Some bare vacancies then gave their electrons to the band, and fell by 0.4 to 1.5 eV (30% of r²SCAN's gap or more), so the small cell can hold forms that a film wouldn't. They were all three neutral ones whose filled level lay within 0.3 eV of the conduction edge, three of 13 from there to 0.7, and seven of nine at +1 within 0.6, but none of 13 deeper forms. With electrons kept at the defect, 39 levels moved by 0.05 eV (root mean square; 4% of that gap), and 81 formation energies by 0.06, but 20 others, in which more than five atoms move over 0.5 Å, by 0.18 (15%). At the same structures, 16 r²SCAN levels differed in VASP by 0.04 eV, and 40 formation energies by 0.07 (root mean squares; 3 and 5% of the gap). From each method's conduction edge, 29 levels lay on average 0.57 eV higher in r²SCAN than in the RPA with G₀W₀'s edge, and 0.40 higher in HSE06 (19 and 14% of G₀W₀'s gap). DD-PBE0's and HISS's differed from the RPA's by 2 and 5% of it (root mean squares), though their gaps are 17% wider.", "lab_check": "We found no measured thermodynamic level or formation energy of this defect in an amorphous film, so those and their trends with composition are unchecked. In crystalline ZnO, each method makes the vacancy deep, with no stable +1 charge, as is observed. Its filled level's depth there was 32% (1.0 eV) less than its absorption peak's energy in HSE06, which misses our bar of 0.8 eV, and 9 to 11% less in DD-PBE0 and HISS. With no bar set, 53 neutral vacancies' filled levels in amorphous InGaZnO₄ were compared with the mean optical depths of states in two sorts of transistor, which were put down to vacancies only by comparison with DFT. On average HSE06's were 17 and 31% too shallow, DD-PBE0's 36 and 13% too deep, and HISS's within 15%. HSE06's gap of amorphous InGaZnO₄ is 21% under measured ones, and DD-PBE0's and HISS's are 8 to 9% over.", "cell": {"name": "cell 6", "atoms": "In12 Ga60 O108", "side_Å": 13.13, "film's_density_g/cm³": 5.5, "defects_per_cm³": "4e+20"}, "table_in_r²SCAN": {"columns": "the O that was taken out and its metals; after a plain relaxation, the O whose place is vacant, the furthest move of an atom in Å and the energy; and the energy of the lowest minimum that was found with the first O's place vacant. Energies are in eV, over the table's lowest.", "rows": ["72 InGa2 72 1.0 3.21 3.17", "73 InGa2 73 0.8 2.93 1.41", "74 InGa2 74 0.7 1.89 1.42", "75 Ga3 75 0.8 0.53 0.41", "76 InGa2 76 1.3 2.59 2.59", "77 Ga3 77 1.1 2.15 2.08", "78 Ga3 93 2.3 0.53 2.31", "79 Ga3 79 1.1 2.50 2.50", "80 Ga3 80 1.2 1.77 1.77", "81 InGa2 81 1.4 2.29 2.29", "82 InGa3 93 2.2 0.53 none", "83 In2Ga2 83 1.2 2.07 2.07", "84 InGa2 84 1.2 3.01 3.01", "85 Ga3 85 0.7 1.20 0.93", "86 In2Ga 86 1.6 1.34 1.20", "87 InGa2 138 2.8 0.20 3.28", "88 InGa3 88 0.9 2.70 2.33", "89 Ga3 89 1.0 3.59 3.59", "90 InGa2 90 1.1 2.83 2.83", "91 InGa2 91 0.8 2.21 1.78", "92 Ga3 155 1.5 0.80 0.78", "93 Ga2 93 0.8 1.02 0.53", "94 Ga3 94 0.9 3.05 3.05", "95 Ga3 95 1.1 2.20 2.13", "96 InGa2 96 0.8 1.78 1.56", "97 Ga2 97 1.5 2.37 2.37", "98 InGa2 98 0.9 1.79 1.76", "99 Ga3 99 1.1 1.97 1.65", "100 Ga3 164 2.5 2.01 2.74", "101 InGa2 101 0.8 2.51 2.51", "102 InGa2 102 0.7 4.00 4.00", "103 InGa2 103 0.7 2.58 2.10", "104 Ga4 104 0.7 2.33 1.97", "105 Ga3 105 0.7 3.41 3.41", "106 Ga3 106 1.2 2.22 2.22", "107 Ga3 107 1.9 1.08 1.05", "108 Ga3 108 1.2 1.91 1.81", "109 InGa2 109 0.8 2.06 2.06", "110 InGa2 110 0.7 2.26 2.17", "111 Ga3 111 0.7 3.48 2.76", "112 In2Ga 112 1.1 3.34 3.34", "113 Ga3 93 1.7 1.68 1.99", "114 Ga3 114 0.9 2.64 2.64", "115 InGa2 115 1.1 2.84 1.86", "116 In2Ga2 116 1.1 2.49 2.35", "117 Ga3 92 2.4 0.86 2.41", "119 InGa3 93 2.6 0.53 2.46", "120 Ga3 120 1.5 2.68 2.68", "121 Ga3 93 2.8 0.53 2.40", "122 Ga2 122 1.2 0.88 0.70", "123 InGa2 138 2.5 1.42 1.98", "124 Ga3 124 1.2 1.87 1.87", "125 Ga3 125 1.3 4.13 4.13", "126 Ga2 126 1.0 1.98 1.94", "127 InGa2 127 0.9 2.50 2.50", "128 In2Ga2 138 1.7 1.37 3.35", "129 InGa2 129 1.3 2.92 2.83", "130 InGa2 130 1.3 3.02 2.85", "132 InGa2 138 2.1 0.20 none", "133 InGa2 133 1.1 1.71 0.90", "134 Ga3 134 1.4 1.51 1.15", "135 Ga3 158 2.7 0.75 3.18", "136 InGa2 136 1.0 2.17 2.17", "137 Ga3 137 1.0 3.05 2.67", "138 Ga2 138 0.8 0.13 0.00", "139 InGa2 139 0.7 3.93 3.24", "140 Ga3 93 1.9 0.53 none", "141 InGa2 141 1.0 3.10 2.67", "142 In2Ga2 142 1.3 2.34 1.98", "143 Ga3 143 0.7 1.44 0.81", "144 InGa2 138 1.5 1.11 1.87", "145 Ga3 145 1.3 2.05 2.01", "146 InGa2 146 0.6 2.02 1.62", "147 In2Ga 147 1.3 1.83 1.79", "148 InGa2 74 2.2 1.81 2.04", "149 InGa2 149 1.4 1.30 0.99", "150 InGa2 150 0.7 2.24 1.87", "151 InGa2 151 1.2 3.26 2.29", "152 Ga3 152 0.8 1.31 0.96", "153 InGa2 155 1.8 1.53 2.48", "154 Ga3 154 1.1 3.68 3.68", "155 Ga3 155 1.2 0.80 0.67", "156 Ga3 156 1.6 2.53 2.53", "157 InGa2 157 0.9 3.62 3.34", "158 Ga3 158 1.1 0.75 0.75", "159 InGa2 159 1.4 3.18 3.18", "160 In2Ga 160 1.4 1.35 1.14", "161 Ga2 161 1.2 3.32 3.32", "162 InGa2 162 1.2 2.42 2.23", "163 In2Ga 163 1.0 2.37 1.60", "164 Ga3 164 0.7 2.01 0.85", "165 InGa2 165 0.9 2.38 1.40", "166 InGa2 166 1.6 2.88 2.63", "167 Ga3 167 1.1 2.11 2.10", "168 Ga3 168 1.1 1.32 1.28", "169 InGa2 169 1.0 2.26 2.26", "170 InGa2 170 1.1 2.36 2.14", "171 Ga3 171 0.9 2.86 2.86", "172 InGa2 167 1.9 2.19 4.28", "173 Ga3 173 1.0 3.06 3.06", "174 InGa2 174 0.9 2.16 2.00", "175 InGa2 175 1.1 3.03 2.76", "176 Ga3 176 0.8 3.76 3.76", "177 Ga3 177 1.1 2.69 2.40", "178 InGa2 178 1.2 1.63 1.63", "179 InGa2 179 1.0 3.01 3.01"], "after_a_plain_relaxation": {"mean_eV": 2.13, "standard_deviation_eV": 0.93, "mean_by_metals_eV": {"InGa3": "1.26 at 3 sites", "Ga2": "1.62 at 6 sites", "Ga3": "2.02 at 42 sites", "In2Ga": "2.05 at 5 sites", "In2Ga2": "2.07 at 4 sites", "InGa2": "2.36 at 45 sites"}}}, "O_whose_plain_relaxation_failed_or_spanned_the_cell": {"Ga3": 1, "InGa2": 1}, "cell's_gap_eV": {"r²SCAN": 1.68, "HSE06": 2.79, "DD-PBE0": 3.98, "HISS": 3.78, "HSE06, relaxed": 2.84}, "lowest_at_charge_+2": [{"site": "O 138 (Ga2)", "its_metals_in_the_perfect_film_(and_how_many_O_each_has)": "Ga at 1.77 Å (4 O), Ga at 1.81 Å (4 O)", "film's_change": {"furthest_move": "Ga by 1.27 Å", "move_over_0.5_Å": "3 Ga, 1 In and 4 O", "bonds_broken": "2 In–O and 2 Ga–O", "bonds_made": "3 In–O and 4 Ga–O"}, "atoms_within_3.5_Å_xyz": "O 0.84 -0.82 1.16; Ga 1.31 -1.02 -0.60; O 0.44 0.05 -1.97; Ga 1.15 0.83 2.05; O 1.83 1.67 0.45; Ga -1.37 -0.13 -2.15; O -0.32 2.09 1.79; O -1.69 -1.76 -1.38; O -1.89 -1.43 1.79; O -2.56 1.01 -1.37; Ga -0.23 -1.77 2.54; O 0.05 2.83 -1.38; Ga 1.10 1.75 -2.38; O 2.98 -0.52 -1.09; Ga 0.50 3.15 0.44; O 1.27 -2.87 -0.91; O 0.21 -0.11 3.46", "formation_energy_eV": {"r²SCAN": 2.45, "HSE06": 2.77, "DD-PBE0": 3.81, "HISS": 3.76, "HSE06, relaxed": 2.83}, "notes": ["Here or in a minimum beside it the film itself has relaxed for good, for which 0.23 eV, from the search, was added to every method's energy."]}, {"site": "O 138 (Ga2)", "its_metals_in_the_perfect_film_(and_how_many_O_each_has)": "Ga at 1.77 Å (4 O), Ga at 1.81 Å (4 O)", "film's_change": {"furthest_move": "Ga by 1.28 Å", "move_over_0.5_Å": "3 Ga, 2 In and 5 O", "bonds_broken": "4 In–O and 2 Ga–O", "bonds_made": "4 In–O and 5 Ga–O"}, "atoms_within_3.5_Å_xyz": "O 0.81 -0.82 1.17; Ga 1.27 -1.03 -0.59; O 0.44 0.06 -1.97; O 1.78 1.67 0.49; Ga 1.12 0.83 2.08; Ga -1.38 -0.07 -2.14; O -1.66 -1.72 -1.38; O -0.34 2.10 1.82; O -1.90 -1.42 1.81; Ga -0.24 -1.77 2.55; O 0.09 2.85 -1.36; O -2.58 1.11 -1.45; Ga 1.09 1.77 -2.40; O 2.97 -0.52 -0.98; Ga 0.48 3.17 0.46; O 1.28 -2.86 -0.91; O 0.21 -0.12 3.49", "formation_energy_eV": {"r²SCAN": 2.49, "HSE06": 2.79, "DD-PBE0": 3.83, "HISS": 3.78, "HSE06, relaxed": 2.86}, "notes": ["Here or in a minimum beside it the film itself has relaxed for good, for which 0.23 eV, from the search, was added to every method's energy."]}], "lowest_at_charge_0,_from_220_starts": [{"site": "O 138 (Ga2)", "trapped_electrons": {"of_the_highest_filled_level": "Ga with 3 O has 23% (and gains 0.67 e), Ga with 3 O has 18% (and gains 0.49 e)", "closest_of_those_metals": "Ga–Ga at 2.37 Å, against 2.99 in the perfect film"}, "film's_change": {"furthest_move": "Ga by 0.37 Å"}, "atoms_within_3.5_Å_xyz": "Ga -0.76 -0.22 -1.20; Ga 1.23 -1.06 -0.23; O 1.23 -0.94 1.63; O 1.85 1.68 0.54; Ga 1.15 0.84 2.21; O -2.27 0.92 -1.13; O 0.23 0.21 -2.76; O -0.28 2.11 1.83; O -1.73 -1.37 1.80; O -1.85 -1.78 -1.43; O 2.84 -0.53 -0.94; Ga 0.53 3.09 0.39; O 0.14 2.83 -1.48; Ga -0.13 -1.74 2.71; O 1.31 -2.91 -0.79; Ga 1.10 1.80 -2.66", "formation_energy_eV": {"r²SCAN": 2.5, "HSE06": 2.33, "DD-PBE0": 2.4, "HISS": 2.62, "HSE06, relaxed": 2.32}}, {"site": "O 138 (Ga2)", "trapped_electrons": {"of_the_highest_filled_level": "Ga with 3 O has 23% (and gains 0.67 e), Ga with 3 O has 18% (and gains 0.49 e)", "closest_of_those_metals": "Ga–Ga at 2.37 Å, against 2.99 in the perfect film"}, "film's_change": {"furthest_move": "O by 0.53 Å", "move_over_0.5_Å": "1 O"}, "atoms_within_3.5_Å_xyz": "Ga -0.80 -0.23 -1.20; Ga 1.21 -1.04 -0.24; O 1.20 -0.92 1.63; O 1.83 1.69 0.53; Ga 1.15 0.87 2.20; O -2.31 0.91 -1.13; O -0.32 2.08 1.76; O 0.21 0.21 -2.76; O -1.77 -1.38 1.79; O -1.86 -1.79 -1.43; O 2.81 -0.52 -0.96; Ga 0.52 3.10 0.36; Ga -0.16 -1.71 2.70; O 0.12 2.82 -1.51; O 1.30 -2.90 -0.79; Ga 1.10 1.79 -2.67", "formation_energy_eV": {"r²SCAN": 2.52, "HSE06": 2.37, "DD-PBE0": 2.44, "HISS": 2.68, "HSE06, relaxed": 2.32}}], "level_(+2/0)_from_the_conduction_edge_eV": {"r²SCAN": 0.02, "HSE06": -0.22, "DD-PBE0": -0.7, "HISS": -0.57, "HSE06, relaxed": -0.26}, "methods_agree_on_its_sign": false, "notes": ["In the search, the defect was undone at 46 minima of charge +2, and gains of up to 0.23 eV were added back at 5 of all 599."], "run_times": ["rough r²SCAN relaxations of a search, in our DFT code, 105 runs (179 to 180 atoms): 87 to 1,220 s each on 4 vCPUs (AMD EPYC, Intel Xeon).", "relaxations with a learned potential, and not DFT, 2 runs (179 atoms): 125 to 127 s each on one shared H100.", "anneals by molecular dynamics, and relaxations with a learned potential, and not DFT, 2 runs (179 atoms): 339 to 368 s each on one shared H100.", "r²SCAN single points at the search's sites, with the search for lower states, in our DFT code, 3 runs (179 atoms): 86 to 117 s each on one H100.", "r²SCAN single points at the search's sites, with the search for lower states, in our DFT code, 4 runs (179 atoms): 6,736 to 10,186 s each on 8 vCPUs (Intel Xeon).", "rough r²SCAN relaxations of a search, in our DFT code, 28 runs (179 atoms): 159 to 2,284 s each on 8 vCPUs (AMD EPYC, Intel Xeon).", "r²SCAN relaxation and single point, in our DFT code, 13 runs (179 to 180 atoms): 224 to 713 s each on 8 vCPUs (AMD EPYC, Intel Xeon).", "single points in HSE06, DD-PBE0, HISS, with the search for lower states, in our DFT code, 22 runs (179 to 180 atoms): 40 to 66 s each on one H100.", "HSE06 relaxation and single point, in our DFT code, 13 runs (179 to 180 atoms): 21 to 37 s each on one H100.", "single points in r²SCAN, HSE06, DD-PBE0, HISS, with the search for lower states, in our DFT code (180 atoms): 153 s on one H100.", "single points in HSE06, with the search for lower states, in our DFT code (180 atoms): 43 s on one H100.", "the whole cell's rough r²SCAN force constants, by finite differences, in our DFT code, 9 runs (179 atoms): 2,573 to 6,040 s each on 16 vCPUs (AMD EPYC, Intel Xeon).", "r²SCAN saddle search and single point, in our DFT code, 9 runs (179 atoms): 225 to 691 s each on 8 vCPUs (AMD EPYC, Intel Xeon).", "HSE06 saddle search and single point, in our DFT code, 9 runs (179 atoms): 28 to 61 s each on one H100.", "the whole cell's rough r²SCAN force constants, by finite differences, in our DFT code, 7 runs (179 atoms): 127 to 175 s each on one H100.", "the molecule O₂ in each method, in our DFT code (2 atoms): 52 s on one H200."]}